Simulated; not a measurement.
{"material": "amorphous SiO₂/largely crystalline HfO₂ with an oxide layer of 75% Ba and 25% Ag", "family": "dipole layers between amorphous silica and largely crystalline hafnia", "design": {"dopant": "Ba", "codopant": "Ag", "share": 25}, "added_cations_1e14_per_cm2": {"Ag": 1.81, "Ba": 5.44}, "method": "Learned potentials made this structure. NEP89 quenched the two films, and PET-MAD relaxed them, and then, with every mass set to 25 u, melted the middle of the stack at 5000 K, held it at 3200 K for 4.5 ps, cooled it to 1400 K in 9 ps and then to 100 K, and relaxed it. r²SCAN at 500 eV (PAW, Γ point, dipole correction) then relaxed it for up to 12 steps, towards 0.12 eV/Å. Atoms tagged 0 stayed where the potentials put them, and those tagged 2 moved as one body. The undoped stacks' and crystalline oxides' values were calculated beforehand in the DFT code, with the same PAW files. A threshold shift is the vacuum step of a blank, which is the same stack with a layer of HfO₂, less this stack's.", "check_against_measurements": "This method missed its check: for six elements, differences between mean shifts were 0.32 V off, where 0.25 was allowed and predicting no change gives 0.44. That supports a large change's direction, and not its size. The other quantities are unchecked. No measured shift was compared for Ag. No measured shift was compared for Ba.", "limits": "There is no silicon channel, gate metal or fixed charge, and the layer was put at the interface by hand. The potentials have no explicit long-range electrostatics. PET-MAD's energies favour large dipoles more than r²SCAN's do, so it probably exaggerates differences between layers. The slab's free faces can set its gap. The melt's height is fixed by an assumed volume for each oxide, which the added thickness mostly repeats.", "note": "This is one small glass. Its step scatters from glass to glass by 0.6 to 1.2 V, depending on the layer, so only the mean of many is a prediction. A state's shares are as the DFT code divides it among the atoms, and another division would give other shares.", "zero_of_the_shifts": "The blank only adds HfO₂ to HfO₂, which should shift nothing, yet its vacuum step lies 0.26 ± 0.05 V from that of the stack with no layer, for an unknown cause. So the zero of these shifts is unsure by about that much, and those from the blank were mostly more negative than the measured ones.", "threshold_shift_of_all_cells_V": {"mean": -1.365, "standard_error": 0.095, "cells": 126, "mean_from_the_stack_with_no_layer": -1.102}, "r2SCAN": {"vacuum_step_hafnia_less_silica_eV": 0.581, "slab_gap_eV": 3.105, "highest_filled_state_shares": {"Si": 0.01, "O": 0.47, "Hf": 0.01, "Ba": 0.02, "Ag": 0.49}, "lowest_empty_state_shares": {"Si": 0.2, "O": 0.72, "Hf": 0.0, "Ba": 0.04, "Ag": 0.04}, "threshold_shift_V": -2.275, "largest_force_left_eV_per_angstrom": 0.076, "dopants": {"Ag": {"effective_coordination_number": 2.2, "oxygen_bond_angstrom": 2.224, "share_of_its_oxygens_on_Si": 0.8, "share_of_its_oxygens_on_Hf": 0.4}, "Ba": {"effective_coordination_number": 6.28, "oxygen_bond_angstrom": 2.712, "share_of_its_oxygens_on_Si": 0.6, "share_of_its_oxygens_on_Hf": 0.47}}, "Si_O_Si_bridges": 43, "oxygens_on_one_Si": 11, "O_O_bonds": 0}, "structure_from_the_learned_potentials": {"cell_angstrom": [10.5, 10.5, 29.0], "elements": "Si O O O O O Si O O O O O Si Si O Si O O O Si O O O Si O Si Si Si O O Si Si O Si Si Si O O O Si Si O Si O O Si O O O O O Si O Si O O O O Si O Si O Si O O O O O O O O O O O O O O O Hf Hf O O O O O Hf Hf Hf Hf O O O O O O O Hf O Hf Hf O Hf O Hf Hf O O O O O Hf O O O O O O Hf O O O Hf O O Hf Hf O Hf O O Hf O Hf Hf O Hf O O O O O O Hf Hf O Ba Ba Ag O O Ba O O Ba Ag O O Ba Ba", "tags": "110111110011111110000100100001110110001000001000001010101010001011100111111222121221212111212211212222212221112112122112121111122212212211122211111111111111111", "positions_angstrom": [[8.908, 9.101, 14.2], [0.588, 2.411, 12.322], [5.498, 1.942, 7.608], [5.654, 8.378, 11.778], [8.448, 2.205, 11.913], [3.79, 7.905, 9.731], [2.6, 6.942, 9.247], [7.601, 9.41, 13.194], [8.62, 5.064, 6.508], [3.021, 6.167, 7.814], [5.295, 0.296, 12.773], [7.182, 4.352, 11.151], [5.037, 8.775, 10.344], [7.02, 2.968, 12.097], [2.03, 6.46, 13.177], [9.891, 2.64, 11.288], [4.485, 5.802, 12.152], [2.45, 4.68, 5.605], [6.457, 4.384, 7.837], [3.416, 8.642, 6.069], [3.221, 0.674, 7.248], [8.24, 5.696, 9.065], [1.993, 8.897, 6.865], [6.089, 3.212, 6.785], [8.698, 6.484, 11.518], [8.752, 9.887, 7.13], [2.376, 6.126, 6.299], [6.188, 8.374, 7.62], [5.011, 3.895, 5.782], [3.863, 1.943, 9.731], [2.139, 2.723, 12.705], [4.551, 1.082, 11.467], [9.232, 0.253, 5.83], [8.513, 5.226, 10.612], [2.73, 3.218, 15.763], [0.744, 7.982, 7.391], [3.233, 3.182, 7.6], [9.786, 8.64, 7.302], [1.154, 7.663, 8.948], [7.53, 5.58, 7.624], [8.826, 3.444, 6.409], [0.48, 1.343, 7.448], [0.002, 1.269, 5.888], [3.533, 9.895, 5.038], [2.352, 5.991, 10.511], [3.462, 3.5, 6.001], [7.404, 2.807, 5.938], [4.726, 8.61, 7.002], [8.807, 0.345, 8.449], [3.287, 2.171, 5.094], [2.621, 4.053, 11.955], [3.953, 1.818, 8.149], [9.192, 7.488, 14.155], [2.821, 0.724, 5.641], [3.038, 7.052, 18.463], [9.991, 2.781, 5.481], [5.745, 2.267, 11.345], [9.069, 2.975, 7.951], [2.902, 5.668, 12.12], [6.768, 6.92, 7.202], [9.789, 1.638, 8.508], [0.836, 6.633, 6.461], [5.969, 9.368, 13.106], [7.237, 9.408, 6.956], [4.509, 10.28, 10.447], [10.291, 1.729, 10.011], [3.167, 1.557, 12.238], [3.229, 7.18, 5.388], [1.272, 0.677, 5.127], [6.698, 3.407, 13.595], [2.045, 1.985, 16.597], [6.188, 8.564, 9.214], [4.288, 2.964, 15.511], [8.806, 5.294, 20.365], [1.178, 0.406, 19.05], [9.996, 5.342, 23.912], [1.939, 5.348, 23.952], [7.507, 3.6, 22.144], [6.231, 3.46, 15.61], [0.791, 0.093, 23.532], [8.589, 0.238, 18.264], [10.033, 3.592, 21.955], [1.94, 8.842, 23.952], [1.989, 8.831, 16.649], [4.74, 5.354, 23.893], [9.806, 10.413, 19.756], [3.371, 8.847, 22.417], [10.028, 3.768, 19.788], [2.548, 1.795, 18.557], [5.527, 7.324, 17.679], [4.742, 1.853, 23.895], [1.411, 3.317, 19.318], [10.033, 7.094, 21.956], [4.782, 7.099, 21.935], [3.674, 1.848, 20.318], [6.2, 1.753, 19.578], [8.624, 5.35, 22.44], [6.008, 5.576, 19.576], [8.623, 1.85, 22.439], [0.791, 7.095, 23.534], [7.509, 7.102, 22.144], [6.032, 0.102, 23.527], [4.741, 8.851, 23.891], [2.233, 9.023, 18.561], [0.792, 3.594, 23.534], [2.253, 0.094, 22.134], [4.781, 3.597, 21.939], [3.78, 0.095, 18.272], [5.996, 8.979, 19.62], [3.564, 5.23, 20.266], [6.033, 3.601, 23.526], [9.224, 3.415, 18.043], [3.504, 8.905, 20.289], [7.181, 5.352, 23.956], [9.082, 1.9, 20.246], [2.255, 3.597, 22.137], [9.996, 8.85, 23.911], [2.381, 5.093, 18.606], [6.404, 3.74, 17.983], [1.942, 1.843, 23.951], [5.456, 5.367, 15.914], [6.033, 7.102, 23.524], [7.828, 4.814, 15.899], [8.473, 6.809, 17.946], [4.861, 7.281, 19.613], [6.749, 5.734, 17.514], [0.469, 5.668, 18.952], [3.372, 1.846, 22.42], [7.183, 1.853, 23.962], [7.505, 0.103, 22.145], [5.137, 3.685, 19.727], [7.18, 8.853, 23.957], [3.371, 5.349, 22.419], [4.994, 0.117, 19.923], [2.252, 7.097, 22.132], [8.623, 8.852, 22.438], [8.705, 8.818, 20.365], [1.998, 3.038, 14.287], [3.769, 3.526, 18.299], [4.78, 0.1, 21.938], [10.0, 1.844, 23.908], [10.031, 0.09, 21.952], [9.504, 7.067, 19.62], [7.768, 2.09, 18.204], [9.757, 4.168, 10.738], [6.856, 6.281, 13.456], [10.069, 5.701, 16.031], [0.861, 0.696, 14.934], [7.005, 1.761, 16.405], [5.436, 8.608, 14.412], [4.714, 4.375, 9.999], [8.538, 9.543, 15.696], [2.235, 4.654, 16.466], [6.381, 9.656, 16.782], [10.42, 9.223, 16.572], [10.218, 9.859, 13.596], [0.411, 8.525, 19.228], [0.222, 7.893, 11.986], [3.563, 7.064, 15.477]]}, "structure_after_r2SCAN": {"cell_angstrom": [10.5, 10.5, 29.0], "elements": "Si O O O O O Si O O O O O Si Si O Si O O O Si O O O Si O Si Si Si O O Si Si O Si Si Si O O O Si Si O Si O O Si O O O O O Si O Si O O O O Si O Si O Si O O O O O O O O O O O O O O O Hf Hf O O O O O Hf Hf Hf Hf O O O O O O O Hf O Hf Hf O Hf O Hf Hf O O O O O Hf O O O O O O Hf O O O Hf O O Hf Hf O Hf O O Hf O Hf Hf O Hf O O O O O O Hf Hf O Ba Ba Ag O O Ba O O Ba Ag O O Ba Ba", "tags": "110111110011111110000100100001110110001000001000001010101010001011100111111222121221212111212211212222212221112112122112121111122212212211122211111111111111111", "positions_angstrom": [[8.866, 9.156, 14.086], [0.55, 2.399, 12.32], [5.498, 1.942, 7.608], [5.578, 8.354, 11.755], [8.416, 2.182, 11.86], [3.764, 7.914, 9.698], [2.582, 6.939, 9.242], [7.557, 9.426, 13.071], [8.62, 5.064, 6.508], [3.021, 6.167, 7.814], [5.229, 0.274, 12.722], [7.158, 4.328, 11.102], [5.007, 8.774, 10.321], [6.992, 2.951, 12.058], [1.966, 6.399, 13.15], [9.866, 2.634, 11.28], [4.437, 5.775, 12.136], [2.45, 4.68, 5.605], [6.457, 4.384, 7.837], [3.416, 8.642, 6.069], [3.221, 0.674, 7.248], [8.247, 5.696, 9.054], [1.993, 8.897, 6.865], [6.089, 3.212, 6.785], [8.653, 6.473, 11.512], [8.752, 9.887, 7.13], [2.376, 6.126, 6.299], [6.188, 8.374, 7.62], [5.011, 3.895, 5.782], [3.844, 1.941, 9.726], [2.111, 2.715, 12.653], [4.51, 1.08, 11.42], [9.232, 0.253, 5.83], [8.487, 5.216, 10.606], [2.694, 3.223, 15.697], [0.744, 7.982, 7.391], [3.233, 3.182, 7.6], [9.786, 8.64, 7.302], [1.14, 7.658, 8.94], [7.53, 5.58, 7.624], [8.826, 3.444, 6.409], [0.48, 1.343, 7.448], [0.002, 1.269, 5.888], [3.533, 9.895, 5.038], [2.328, 5.987, 10.489], [3.462, 3.5, 6.001], [7.404, 2.807, 5.938], [4.726, 8.61, 7.002], [8.807, 0.345, 8.449], [3.287, 2.171, 5.094], [2.59, 4.02, 11.85], [3.953, 1.818, 8.149], [9.157, 7.542, 14.09], [2.821, 0.724, 5.641], [2.937, 7.024, 18.357], [9.991, 2.781, 5.481], [5.72, 2.251, 11.309], [9.069, 2.975, 7.951], [2.855, 5.63, 12.096], [6.768, 6.92, 7.202], [9.789, 1.638, 8.508], [0.836, 6.633, 6.461], [5.931, 9.362, 13.062], [7.237, 9.408, 6.956], [4.5, 10.284, 10.382], [10.303, 1.749, 9.996], [3.111, 1.527, 12.189], [3.229, 7.18, 5.388], [1.272, 0.677, 5.127], [6.677, 3.392, 13.548], [1.966, 1.988, 16.489], [6.178, 8.543, 9.211], [4.246, 2.934, 15.447], [8.708, 5.269, 20.252], [1.081, 0.378, 18.937], [9.894, 5.315, 23.803], [1.837, 5.321, 23.842], [7.406, 3.572, 22.034], [6.185, 3.431, 15.572], [0.689, 0.065, 23.423], [8.506, 0.206, 18.167], [9.932, 3.564, 21.846], [1.839, 8.814, 23.842], [1.912, 8.813, 16.538], [4.639, 5.327, 23.784], [9.72, 10.381, 19.657], [3.27, 8.819, 22.308], [9.947, 3.754, 19.685], [2.455, 1.759, 18.462], [5.44, 7.322, 17.596], [4.641, 1.826, 23.786], [1.325, 3.292, 19.212], [9.931, 7.066, 21.846], [4.68, 7.071, 21.826], [3.573, 1.819, 20.208], [6.1, 1.726, 19.478], [8.522, 5.322, 22.33], [5.896, 5.549, 19.469], [8.522, 1.822, 22.33], [0.69, 7.067, 23.425], [7.408, 7.074, 22.035], [5.93, 0.075, 23.418], [4.639, 8.824, 23.782], [2.137, 9.0, 18.453], [0.691, 3.566, 23.425], [2.151, 0.067, 22.024], [4.679, 3.57, 21.83], [3.682, 0.066, 18.165], [5.891, 8.948, 19.56], [3.466, 5.196, 20.162], [5.932, 3.573, 23.417], [9.148, 3.408, 17.936], [3.394, 8.883, 20.179], [7.079, 5.324, 23.847], [8.981, 1.885, 20.127], [2.154, 3.57, 22.028], [9.895, 8.823, 23.802], [2.292, 5.063, 18.512], [6.338, 3.717, 17.876], [1.841, 1.816, 23.842], [5.378, 5.35, 15.844], [5.932, 7.074, 23.414], [7.75, 4.828, 15.799], [8.386, 6.802, 17.847], [4.751, 7.255, 19.525], [6.655, 5.731, 17.437], [0.377, 5.642, 18.852], [3.271, 1.819, 22.31], [7.082, 1.826, 23.852], [7.404, 0.076, 22.036], [5.039, 3.648, 19.627], [7.079, 8.826, 23.848], [3.27, 5.322, 22.31], [4.895, 0.088, 19.822], [2.151, 7.069, 22.023], [8.522, 8.825, 22.329], [8.612, 8.792, 20.254], [1.998, 3.107, 14.207], [3.688, 3.49, 18.193], [4.678, 0.072, 21.829], [9.899, 1.816, 23.799], [9.93, 0.063, 21.843], [9.416, 7.046, 19.53], [7.704, 2.066, 18.14], [9.735, 4.164, 10.74], [6.836, 6.278, 13.492], [10.008, 5.668, 15.995], [0.798, 0.694, 14.858], [6.963, 1.734, 16.328], [5.437, 8.597, 14.376], [4.701, 4.386, 10.004], [8.498, 9.645, 15.563], [2.188, 4.654, 16.386], [6.372, 9.617, 16.751], [10.34, 9.218, 16.482], [10.163, 9.904, 13.441], [0.314, 8.5, 19.122], [0.194, 7.88, 11.978], [3.516, 7.063, 15.439]]}, "run_times": ["melt and quench of 2 cells with the learned potential PET-MAD, 64 runs (159 atoms): 2,078 to 5,082 s each on 4 vCPUs (AMD EPYC, Intel Xeon).", "r²SCAN relaxation, 126 runs (159 atoms): 127 to 819 s each on 16 vCPUs (AMD EPYC, Intel Xeon).", "HSE06 single point, 4 runs (159 atoms): 568 to 1,014 s each on 16 vCPUs (AMD EPYC, Intel Xeon)."]}